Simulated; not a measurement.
{"formula": "AlH3", "space_group": "Cmcm", "property": "effective masses", "method": {"name": "r²SCAN without spin–orbit coupling or phonons, as the bare bands' conductivity masses, averaged over each edge's carriers at 300 K", "program": "The DFT code and BoltzTraP2 26.3.1", "known_error": "In our tests against HSE06 with spin–orbit coupling, r²SCAN's mean masses were 8% off for the electrons of 12 semiconductors and 13% off for the holes of nine, which were mostly too light."}, "notes": ["A carrier's mass is the harmonic mean over directions.", "The distance to the next band is the least at one k-point, among the states within 0.1 eV of the edge.", "Coordinates of k are in the reciprocal axes of the conventional cell.", "The remaining notes are on the crystal's structure and ground state.", "The gap in r²SCAN is typically 20 to 30% too narrow, by our tests."], "values": {"electron_mass_mₑ": 0.58, "electron_masses_by_direction_mₑ": {"along a": 0.45, "along b": 0.48, "along c": 1.2}, "electron_density_of_states_mass_mₑ": 1.6, "effective_density_of_conduction_states_at_300_K_per_cm3": 4.9e+19, "conduction_bottom_at": "near k = (0.67, 0, 0.2)", "distance_to_the_next_conduction_band_eV": 1.26, "hole_mass_mₑ": 1.1, "hole_masses_by_direction_mₑ": {"along b": 0.58, "along a": 1.4, "along c": 2.8}, "hole_density_of_states_mass_mₑ": 1.4, "effective_density_of_valence_states_at_300_K_per_cm3": 4.2e+19, "valence_top_at": "Γ", "distance_to_the_next_valence_band_eV": 0.18}, "structure": {"cell": {"a": 6.475, "b": 11.053, "c": 6.55}, "sites": [["Al", "4a", 0, 0, 0], ["Al", "8d", 0.25, 0.25, 0], ["H", "4c", 0, 0.0436, 0.25], ["H", "8f", 0, 0.2858, 0.0554], ["H", "8g", 0.2064, 0.7143, 0.25], ["H", "16h", 0.1907, 0.1024, 0.5499]], "relaxed_in": "r²SCAN", "starting_structure": "a calculated one from the Materials Project"}, "ground_state": {"method": "r²SCAN", "program": "dft", "energy_above_hull_meV_per_atom": 0, "magnetic_order": "none"}, "run_times": {"this_property": ["r²SCAN single point with band energies, 6 runs (24 atoms, 36 k-points): from 4 s (bands at 48 k-points) to 10 s (bands at 320 k-points) on 16 vCPUs (AMD EPYC), summing to 42 s.", "r²SCAN single point with band energies (24 atoms, 36 k-points, bands at 1 k-point): 7 s on 4 vCPUs (AMD EPYC).", "BoltzTraP2, band interpolation and Boltzmann transport (24 atoms, 3 bands, 701 irreducible k-points): 20 s on 4 vCPUs (AMD EPYC).", "Together these used 13 vCPU-minutes."]}}